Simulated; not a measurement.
{"formula": "Ni5MnSe8", "space_group": "F-43m", "property": "magnetic moments under pressure", "method": {"name": "r²SCAN, from cells of slightly less and more volume with the shape and atoms relaxed, at 0 K", "program": "dft", "known_error": "In our tests of r²SCAN on three strongly magnetic metals, the net moment's fall with pressure was within 12% of the measured one in two of them, but three times too small in YFe₂, and in 29 crystals whose d ln m/d ln V was 1 or more, another meta-GGA found no magnetic order in half, and typically differed by a factor of two in the rest."}, "notes": ["The remaining notes are on the crystal's structure and ground state.", "Without a U, r²SCAN can turn an insulating sulfide or selenide with moments into a metal, as r²SCAN did GaV₄S₈ in our tests, though most such metals had no gap in HSE06 either.", "r²SCAN can give a metal moments that are too large, or that the real one lacks, and can choose the wrong order."], "structure": {"cell": {"a": 10.122}, "sites": [["Ni", "4a", 0, 0, 0], ["Ni", "16e", 0.6256, 0.6256, 0.6256], ["Mn", "4c", 0.25, 0.25, 0.25], ["Se", "16e", 0.387, 0.387, 0.387], ["Se", "16e", 0.8664, 0.8664, 0.8664]], "relaxed_in": "r²SCAN", "starting_structure": "a calculated one from the Alexandria database"}, "values": {"log_moment_slope_with_log_volume": 1.83, "hydrostatic_bulk_modulus_GPa": 77.9}, "ground_state": {"method": "r²SCAN", "program": "dft", "energy_above_hull_meV_per_atom": 37, "magnetic_order": "ferrimagnetic"}, "notes_on_the_results": {"notes": ["With 2% less and more volume (steps of 0.02 in ln V), and the shape and atoms relaxed, in the same magnetic order, the pressure changes by +1.63 and −1.49 GPa, which is a bulk modulus of 77.9 GPa.", "The integral of the spin density's size, which is 0.63 μB per atom, changes by −3.74% when squeezed and by +3.59% when stretched, so d ln m/d ln V is 1.83. The net moment changes by −0.042 and +0.040 μB per formula unit."]}, "run_times": {"this_property": ["r²SCAN relaxation in a fixed cell, 3 runs (14 atoms, 7×7×7 k-mesh, spin-polarised): from 27 s to 43 s (both of those: 3 steps) on 16 vCPUs (Intel Xeon), summing to 1.7 min."]}}